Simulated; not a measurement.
{"formula": "MgSiO3", "space_group": "C2/c", "property": "Seebeck coefficient against doping and temperature", "of": {"carriers": "electrons"}, "method": {"name": "Boltzmann equation at a constant relaxation time, on r²SCAN's bands with spin–orbit coupling", "program": "The DFT code and BoltzTraP2 26.3.1"}, "notes": ["BoltzTraP2 interpolated the bands from 356 k-points that symmetry leaves distinct, and misses further points near the edges by about 2 meV.", "Each mass is that of one parabolic band with as many electrons and the same conductivity or Seebeck coefficient.", "The values without an axis are for grains of all orientations side by side. In so low a symmetry the axes are the conductivity's principal ones, which are found anew at each doping and temperature.", "While one sign of carrier conducts, the coefficient depends on how the relaxation time changes with energy, and not on its length. The second set of values has scattering in proportion to the density of states, which in doped crystals missed measurements by more, nearly always falling short, and sometimes had the wrong sign.", "The highest power factor is sought among the dopings of 10¹⁷ to 10²¹ per cm³ that give the coefficient the carriers' own sign, and leave the Fermi level within 0.5 eV of the gap.", "Doping only moves the Fermi level in the static crystal's bands, which is crude at 10²¹ per cm³. Phonon drag and polarons are left out, and whether the crystal can be so doped or so heated isn't calculated.", "The remaining notes are on the crystal's structure and ground state.", "A real form can lie above another if it is made at high pressure or temperature. DFT can also misrank two forms, as r²SCAN puts rutile above anatase, and hcp Co above bcc.", "The gap in r²SCAN is typically 20 to 30% too narrow, by our tests."], "caution": "Some of these results are doubtful; see the notes after them.", "structure": {"cell": {"a": 9.39, "b": 8.818, "c": 4.993, "beta": 102.45}, "sites": [["Mg", "4e", 0, 0.0958, 0.25], ["Mg", "4e", 0, 0.7286, 0.25], ["Si", "8f", 0.2017, 0.4095, 0.2853], ["O", "8f", 0.1211, 0.2656, 0.1322], ["O", "8f", 0.1218, 0.0916, 0.6408], ["O", "8f", 0.1469, 0.4419, 0.5785]], "relaxed_in": "r²SCAN", "starting_structure": "a calculated one from the Materials Project"}, "values": {"net_doping_per_cm3": [1e+18, 1e+19, 1e+20, 1e+21], "seebeck_coefficient_microvolt_per_K": {"300 K": [-384, -195, -59, null], "600 K": [-474, -279, -110, null], "900 K": [-527, -330, -150, null]}, "seebeck_coefficient_with_scattering_by_density_of_states_microvolt_per_K": {"300 K": [-335, -153, -37, null], "600 K": [-425, -233, -76, null], "900 K": [-477, -282, -109, null]}, "seebeck_coefficient_by_axis_microvolt_per_K": {"best conducting": {"300 K": [-384, -195, -59, null], "600 K": [-474, -279, -110, null], "900 K": [-527, -331, -150, null]}, "second": {"300 K": [-383, -195, -59, null], "600 K": [-473, -278, -110, null], "900 K": [-527, -330, -150, null]}, "third": {"300 K": [-384, -195, -59, null], "600 K": [-473, -278, -110, null], "900 K": [-527, -330, -150, null]}}, "conductivity_over_relaxation_time_1e18_per_ohm_m_s": {"300 K": [0.065, 0.65, 6.2, null], "600 K": [0.064, 0.64, 6.1, null], "900 K": [0.062, 0.62, 6.0, null]}, "conductivity_over_relaxation_time_by_axis_1e18_per_ohm_m_s": {"best conducting": {"300 K": [0.071, 0.71, 6.8, null], "600 K": [0.069, 0.69, 6.7, null], "900 K": [0.068, 0.68, 6.6, null]}, "second": {"300 K": [0.064, 0.63, 6.1, null], "600 K": [0.062, 0.62, 6.0, null], "900 K": [0.061, 0.6, 5.9, null]}, "third": {"300 K": [0.061, 0.61, 5.8, null], "600 K": [0.06, 0.6, 5.8, null], "900 K": [0.058, 0.58, 5.7, null]}}, "fermi_level_above_the_conduction_band_bottom_eV": {"300 K": [-0.05, 0.02, 0.18, null], "600 K": [-0.15, -0.03, 0.16, null], "900 K": [-0.28, -0.1, 0.14, null]}, "conductivity_mass_in_electron_masses": {"300 K": [0.43, 0.43, 0.45, null], "600 K": [0.44, 0.44, 0.46, null], "900 K": [0.45, 0.45, 0.47, null]}, "seebeck_mass_in_electron_masses": {"300 K": [0.42, 0.43, 0.43, null], "600 K": [0.43, 0.43, 0.43, null], "900 K": [0.43, 0.43, 0.44, null]}, "highest_power_factor_over_relaxation_time_1e10_W_per_m_K2_s": {"300 K": 2.7, "600 K": 7.5, "900 K": 14}, "doping_at_that_power_factor_per_cm3": {"300 K": 3e+19, "600 K": 7e+19, "900 K": 1e+20}, "seebeck_coefficient_at_that_power_factor_microvolt_per_K": {"300 K": -130, "600 K": -131, "900 K": -134}, "gap_of_these_bands_eV": 5.57}, "ground_state": {"method": "r²SCAN", "program": "dft", "energy_above_hull_meV_per_atom": 9, "magnetic_order": "none"}, "notes_on_the_results": {"notes": ["The bands have a gap of 5.57 eV, against a gap of 5.57 eV without spin–orbit coupling.", "Within 0.3 eV of their bottom, the conduction bands have minima at Γ (one valley).", "A null Seebeck coefficient at one doping is where the Fermi level would lie over 0.5 eV beyond the gap, which wasn't calculated.", "The remaining notes are on the crystal's structure and ground state.", "The crystal lies 9 meV per atom above another structure of this formula, a measured one (COD 1548551) in space group P2_1/c."], "on_the_method": {"known_error": "In our only tests with gaps over 1 eV in r²SCAN, on three oxides and TiCoSb, whose gaps reach 2.2 eV, it fell short of all 14 measured coefficients, typically by a third."}}, "run_times": {"this_property": ["r²SCAN+SOC single point with band energies, 3 runs (20 atoms, 48 k-points): from 12 s (bands at 42 k-points) to 55 s (bands at 294 k-points) on 16 vCPUs (AMD EPYC), summing to 89 s.", "BoltzTraP2, band interpolation and Boltzmann transport (20 atoms, 9 bands, 356 irreducible k-points): 5 s on 4 vCPUs (AMD EPYC).", "BoltzTraP2, band interpolation and search for valleys (20 atoms, 9 bands, 356 irreducible k-points): 3 s on 4 vCPUs (AMD EPYC).", "Together these used 24 vCPU-minutes."]}}